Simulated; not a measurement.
{"formula": "SiO2", "space_group": "P6_322", "property": "refractive index and optical absorption", "method": {"name": "r²SCAN by independent particles, moved to HSE06's gap, without excitons, local fields, phonons or spin–orbit coupling", "program": "dft", "known_error": "In our tests on 54 crystals with direct gaps over 1.2 eV, it missed the refractive index measured below the gap by 3% on average, while Abbe numbers were about a quarter too high, and absorption near the edge was often only half the measured."}, "notes": ["The onsets share the error of HSE06's gap. In our tests on 19 crystals other than halides to which it gave over 6 eV, HSE06 missed the measured gap, mostly an edge of absorption, by 0.65 eV on average, and was usually too narrow.", "Coordinates of k are in the reciprocal axes of the conventional cell.", "The remaining notes are on the crystal's structure and ground state.", "The gap in r²SCAN is typically 20 to 30% too narrow, by our tests."], "caution": "The crystal's structure or ground state is in some doubt; see the notes after the results.", "structure": {"cell": {"a": 5.036, "c": 8.565}, "sites": [["Si", "4f", "1/3", "2/3", 0.063], ["O", "2c", "1/3", "2/3", 0.25], ["O", "6g", 0.4133, 0, 0]], "relaxed_in": "r²SCAN", "starting_structure": "a calculated one from the Materials Project"}, "values": {"refractive_index_at_long_wavelengths": 1.43, "electronic_permittivity": 2.05, "refractive_index_at_589_nm": 1.44, "birefringence_at_long_wavelengths": 0.002, "birefringence_at_589_nm": 0.002, "abbe_number": 90, "onset_of_direct_absorption_at_1_per_μm_eV": 9.16, "onset_above_band_gap_eV": 1.85, "onset_of_direct_absorption_at_10_per_μm_eV": 9.55, "direct_absorption_at_589_nm_per_μm": 0, "efficiency_of_an_ideal_solar_cell_0.5_μm_thick_by_direct_absorption_percent": 0.0}, "measured": ["Measured on SiO2 (amorphous): electronic permittivity 2.13 (293 K, square of refractive index).", "Measured on SiO2 (α-quartz, P3121): electronic permittivity 2.4.", "Measured on SiO2 (phase not stated): electronic permittivity 2.3 (from n squared).", "Measured on SiO2 (quartz, P3121): refractive index 1.553 (at 589.3 nm, 293 K).", "Measured on SiO2 (phase not stated): refractive index 1.54 (powder, filler pigment).", "Measured on SiO2 (quartz, P3121): size of the birefringence 0.009 (amethyst quartz).", "Measured on SiO2 (quartz, P3121): size of the birefringence 0.00906 (single crystal, at 632.8 nm).", "Measured on SiO2 (quartz, P3121): size of the birefringence 0.009 (approximate value)."], "ground_state": {"method": "r²SCAN", "program": "dft", "energy_above_hull_meV_per_atom": 13, "magnetic_order": "none"}, "notes_on_the_results": {"notes": ["Every transition is moved up by 1.15 eV, which makes the least direct gap 7.36 eV, as in HSE06. The band gap in HSE06 is 7.32 eV, and without phonons nothing is absorbed between the two.", "The transition across r²SCAN's least direct gap, at a point near k = (0, 0, 0.07), is forbidden or nearly so: its Kane energy 2|p|²/m is under 0.01 eV. The first transition at that point whose mean Kane energy is 1 eV or more lies 1.89 eV higher.", "Direct absorption that is under 1 per μm, but can still matter in a thick piece, begins at the least direct gap of 7.36 eV.", "Up to 14 eV, the mean ε₂, smoothed, has peaks of 2.6 at 12.2 eV, 2.1 at 13.1 eV and 2.5 at 13.7 eV.", "The remaining notes are on the crystal's structure and ground state.", "The crystal lies 13 meV per atom above another structure of this formula, a measured one (COD 9005017) in space group P3_221."]}, "run_times": {"this_property": ["HSE06 single point with band energies (12 atoms, 48 k-points, bands at 2 k-points): 18 s on 16 vCPUs (Intel Xeon).", "r²SCAN single point with independent-particle optics, 2 runs (12 atoms, 144 k-points): 11 s (1 k-point for the optics, 27 empty bands) and 3.8 min (43 empty bands) on 4 vCPUs (AMD EPYC).", "Together these used 21 vCPU-minutes."]}}